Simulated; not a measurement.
{"formula": "SmRh2B2C", "space_group": "I4/mmm", "property": "surface energy and work function", "of": {"face": "(1 1 2)", "termination": "B, with SmRh2C at 0.70 Å beneath it as cut"}, "method": {"name": "r²SCAN on a slab", "program": "our DFT code", "known_error": "In our r²SCAN tests, work functions were 0.2 eV too low on average and up to 0.7 (37 faces of 16 crystals), and five elements' mean surface energies within 21% of measurement; compounds' are untested."}, "notes": ["The surface stress is rough: in our test on one face of a metal, it went from 0.8 to 1.9 N/m with the mesh and the thickness.", "The cut breaks 12.8 Rh–B (2.19 Å), 12.8 Sm–Rh (3.20 Å), 6.4 Rh–Rh (2.70 Å), 6.4 Sm–C (2.70 Å) and 6.4 Sm–Sm (3.81 Å) bonds per nm², besides 19.2 Sm–B (3.08 to 3.64 Å) contacts, for the two new faces together.", "The slab is bare and stoichiometric. A learned potential (PET-OMat) chose its cut and starting positions, from which r²SCAN relaxed it. A reconstruction may have been missed, and no other thickness was tried.", "The remaining notes are on the crystal's structure and ground state.", "Sm is calculated as trivalent, with its 4f electrons held in the core, so their moment and levels are left out. Its PAW file is pslibrary's, regenerated with an added f projector that was set by agreement with VASP."], "values": {"surface_energy_J_per_m2": 1.71, "work_function_eV": 4.17, "tensile_surface_stress_averaged_over_directions_N_per_m": 1.4, "outer_atoms_move_out_from_slab_middle_A": {"B": -0.38}}, "structure": {"cell": {"a": 3.815, "c": 10.283}, "sites": [["Sm", "2a", 0, 0, 0], ["Rh", "4d", 0, 0.5, 0.25], ["B", "4e", 0, 0, 0.3545], ["C", "2b", 0, 0, 0.5]], "relaxed_in": "r²SCAN", "starting_structure": "a calculated one from the Materials Project", "slab": {"atoms": 30, "thickness_A": 11.9, "surface_cell": {"a": 5.39, "b": 5.81, "gamma": 90.0}}}, "ground_state": {"method": "r²SCAN", "program": "our DFT code", "energy_above_hull_meV_per_atom": 0, "magnetic_order_without_4f_moments": "none"}, "run_times": {"this_property": ["The learned potential PET-OMat, first guess at the structure, which DFT may not use (6 atoms): 10 s on 4 vCPUs (AMD EPYC).", "The learned potential PET-OMat, screening and relaxations of candidate slabs, 3 runs (at most 112 atoms): from 51 s (1 face) to 5.6 min (12 faces) on 16 vCPUs (AMD EPYC), summing to 7.4 min.", "Our DFT code, r²SCAN relaxation in a fixed cell, 4 runs (cell with vacuum): from 19 s (18 atoms, 100 k-points, 5 steps) to 65 s (48 atoms, 35 k-points, 6 steps) on 16 vCPUs (AMD EPYC), summing to 2.8 min.", "Our DFT code, r²SCAN single point, 5 runs: from 15 s (18 atoms, 225 k-points, cell with vacuum) to 89 s (48 atoms, 80 k-points, cell with vacuum) on 16 vCPUs (AMD EPYC), summing to 3.9 min.", "Our DFT code, r²SCAN single point, 3 runs (6 atoms): from 43 s (2,925 k-points) to 63 s (3,080 k-points) on 4 vCPUs (AMD EPYC), summing to 2.8 min.", "Together these used 3.9 vCPU-hours.", "These runs were for 4 cuts of its faces together."]}}